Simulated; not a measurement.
{"formula": "Ti3Pt3Zn2", "space_group": "Immm", "property": "relaxed structure and formation energy", "method": {"name": "r²SCAN", "program": "dft", "known_error": "On alloys and other crystals with few anions or none in our tests, it missed measured formation enthalpies by 0.05 eV per atom and volumes by 1.5% on average. Its competing phases and elements may have used any of our builds. Put on one zero, their energies agreed within 0.13 meV per atom in nine of ten, but about one magnetic run in fifty ended in another state."}, "notes": ["A learned potential took the relaxation's first steps, and DFT finished it. No distortion of lower symmetry was looked for, except any that an order of spins or orbitals brings, so the crystal may be unstable against one.", "The values with spin–orbit coupling rest on a further run, with no atom moved and the spins started along c. All the others leave it out.", "The hull is built from a list of measured and predicted phases of these elements, in the same method. Most of those were relaxed by a learned potential and then loosely by DFT, which in a few left the potential's cell as it was.", "In our tests the cohesive energies of 22 transition metals missed by 0.4 eV per atom on average, and a compound carries its elements' errors in proportion.", "The states at the Fermi level are averaged over about 0.1 eV.", "A label such as Ti1 counts that element's sites, in the structure's order.", "The formation energy is relative to ω-Ti (lower in r²SCAN than its usual form), fcc Pt and hcp Zn.", "Our list of phases has no other structure of this formula, so none was compared.", "r²SCAN can give a metal moments that are too large, or that the real one lacks, and can choose the wrong order."], "values": {"formation_energy_eV_per_atom": -0.784, "energy_above_hull_meV_per_atom": 57, "cohesive_energy_eV_per_atom": 5.04, "band_gap_eV": 0.0, "states_at_fermi_level_per_eV_per_atom": 0.41, "unenhanced_sommerfeld_coefficient_mJ_per_K2_per_mol_of_atoms": 0.96, "density_g_per_cm3": 11.97, "volume_Å3_per_atom": 14.91, "magnetic_order": "antiferromagnetic", "kind_of_order_is_decided_in_this_method": true, "net_moment_μB_per_formula_unit": 0.0, "formation_energy_with_spin_orbit_eV_per_atom": -0.778, "band_gap_with_spin_orbit_eV": 0.0, "states_at_fermi_level_with_spin_orbit_per_eV_per_atom": 0.4, "dimensions_of_bonding": 3, "is_polar": false, "nearest_neighbours_Å": {"Pt–Zn": 2.66, "Ti–Pt": 2.72, "Ti–Ti": 2.73}, "neighbours": {"Ti1": "4 Ti at 2.73 Å and 8 Pt at 2.81 Å [cuboctahedron]", "Ti2": "6 Pt (2 at 2.72 and 4 at 2.81 Å), 2 Ti at 2.73 Å and 4 Zn at 2.75 Å [cuboctahedron]", "Pt1": "8 Ti (4 at 2.72 and 4 at 2.81 Å) and 4 Pt at 2.82 Å [cuboctahedron]", "Pt2": "4 Zn (2 at 2.66 and 2 at 2.68 Å), 6 Ti at 2.81 Å and 2 Pt at 2.82 Å [cuboctahedron]", "Zn": "4 Pt (2 at 2.66 and 2 at 2.68 Å), 4 Ti at 2.75 Å and 4 Zn at 2.81 Å [cuboctahedron]"}, "lowest_mixture_of_other_formulas": [{"formula": "TiPtZn", "space_group": "Cmcm", "share_of_atoms": 0.75, "formation_energy_eV_per_atom": -0.786, "structure_is_by_analogy": true}, {"formula": "TiPt", "space_group": "P2_1/m", "share_of_atoms": 0.25, "formation_energy_eV_per_atom": -1.005, "structure_is_by_analogy": true}], "energy_above_that_mixture_meV_per_atom": 57}, "structure": {"cell": {"a": 3.965, "b": 3.988, "c": 15.086}, "sites": [["Ti", "2a", 0, 0, 0], ["Ti", "4j", 0.5, 0, 0.3762], ["Pt", "2c", 0.5, 0.5, 0], ["Pt", "4j", 0.5, 0, 0.132], ["Zn", "4i", 0, 0, 0.2496]], "relaxed_in": "r²SCAN", "before_relaxation": {"source": "a calculated one from the Alexandria database", "space_group": "Immm", "cell": {"a": 3.975, "b": 4.006, "c": 15.3}, "sites": [["Ti", "2a", 0, 0, 0], ["Ti", "4j", 0.5, 0, 0.3775], ["Pt", "2c", 0.5, 0.5, 0], ["Pt", "4j", 0.5, 0, 0.1309], ["Zn", "4i", 0, 0, 0.2496]]}}, "run_times": {"relaxation_and_ground_state": ["The learned potential PET-MAD, first guess at the structure, which DFT may not use (8 atoms): 11 s on 4 vCPUs (AMD EPYC).", "r²SCAN single point, 9 runs (8 atoms): from 9 s (392 k-points, light settings) to 28 s (392 k-points, spin-polarised, light settings) on 4 vCPUs (AMD EPYC), summing to 2.6 min.", "r²SCAN single point, 11 runs (spin-polarised): from 12 s (8 atoms, 800 k-points) to 65 s (16 atoms, 200 k-points, light settings) on 16 vCPUs (AMD EPYC), summing to 5.7 min.", "r²SCAN relaxation, 3 runs (spin-polarised): from 14 s (8 atoms, 320 k-points, 6 steps) to 59 s (16 atoms, 400 k-points, 4 steps) on 16 vCPUs (AMD EPYC), summing to 92 s.", "r²SCAN single point with band energies (16 atoms, 400 k-points, bands at 282 k-points, spin-polarised): 72 s on 16 vCPUs (AMD EPYC).", "r²SCAN single point with density of states (16 atoms, 96 k-points, 768-point k-mesh for the density of states, spin-polarised): 36 s on 16 vCPUs (AMD EPYC).", "r²SCAN+SOC single point with density of states (16 atoms, 96 k-points, 768-point k-mesh for the density of states): 1.9 min on 16 vCPUs (AMD EPYC).", "Together these used 3.1 vCPU-hours."]}}